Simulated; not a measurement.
{"material": "amorphous Sb₂₀Se₈₀", "family": "selector and phase-change alloys", "design": {"base": "Se", "second": "Sb", "second_percent": 20, "third": null, "third_percent": 0, "fourth": null, "fourth_percent": 0}, "nominal_atomic_percent": {"Sb": 20.0, "Se": 80.0}, "method": "A learned potential (a NEP) made 4 melts of about 100 atoms at 1400 K. The DFT code then cooled them on r²SCAN+rVV10's own forces, from 1200 to 300 K at 14 K/ps under 0.3 GPa, at Γ, with large-core PAW datasets, a cutoff of 300 eV, a smearing of 0.15 eV, steps of 10 fs and a loose convergence of the electrons. It then relaxed the atoms and the volume at 0 K, with its usual datasets. The load was chosen to bring six trial glasses near their measured densities when a learned potential cooled them. So fast a quench leaves more disorder than a real glass has, and the composition may really crystallise or unmix. The DFT code calculated the cells in r²SCAN+rVV10 at Γ, without spin. A cell counts as relaxed if no force is over 0.15 eV/Å. A learned potential proposes how the ions follow a strain or a field, and directions in which it slides are pinned. That can leave one cell's modulus a fifth too high. The moduli are Voigt's averages, an upper bound. Neighbours are counted within 0.4 Å of the sum of their covalent radii but not across four-membered rings, and their means are over the atoms. The mean bond length averages each kind of bond's median. The formation energy is from the elements' crystals, in the same build and at the same cutoff but on their own k-meshes, with no correction. The electrons' responses are plain r²SCAN's. ε∞ and the Born charges are by perturbation theory, on a shifted 2×2×2 mesh. The spectrum is the DFT code's, of independent electrons on a 2×2×2 mesh, with the empty bands raised by HSE06's shift. Tauc's line is fitted where α is 100,000 to 400,000 per cm. The index is at 1550 nm, from that spectrum alone. The index leaves out the defects' absorption, below the Tauc gap or under 0.25 eV in r²SCAN. From that cut up to the foot of the range of Tauc's fit, or to 0.2 eV above the cut if that is higher, ε₂ is capped by a curve of Tauc's form, (1 − cut/E)², which is scaled to meet the spectrum there, so that ε₂ falls to zero with no step. That shape is a choice. The index's standard error holds the cut and the cap still. A nearly gapless cell's index can be a fifth from the others'. In plain r²SCAN the mean gap of the cells is 1.02 eV at Γ, but 0.93 eV on the spectrum's mesh, so a gap at Γ can overstate a cell's band gap.", "check_against_measurements": "None of these values has been checked against measurements.", "density_g_per_cm3": {"mean": 4.662, "standard_error": 0.052, "cells": 4}, "youngs_modulus_gpa": null, "refractive_index": {"mean": 2.878, "standard_error": 0.044, "cells": 4}, "static_dielectric_constant": {"mean": 14.319, "standard_error": 0.923, "cells": 4}, "tauc_gap_ev": {"mean": 1.486, "standard_error": 0.058, "cells": 4}, "mean_coordination": {"mean": 2.26, "standard_error": 0.028, "cells": 4}, "mean_bond_length_angstrom": {"mean": 2.514, "standard_error": 0.006, "cells": 4}, "formation_energy_ev_per_atom": {"mean": -0.04, "standard_error": 0.002, "cells": 4}, "reuss_lower_bound_on_youngs_modulus_gpa": null, "neighbours": {"Sb": {"Se": {"number": 3.162, "median_distance_angstrom": 2.634}}, "Se": {"Sb": {"number": 0.791, "median_distance_angstrom": 2.634}, "Se": {"number": 1.244, "median_distance_angstrom": 2.36}}}, "spectrum": {"note": "Near and below the gap it includes the defect states that so fast a quench leaves. There one cell's transition can dominate, and so coarse a mesh can exaggerate it.", "photon_energy_ev": [0.5, 1.0, 1.5, 2.0, 2.5, 3.0, 3.5, 4.0, 4.5], "epsilon_2": [0.0, 0.147, 0.377, 2.459, 5.704, 8.651, 10.373, 10.56, 10.059]}, "each_cells_hse06_gap_between_levels_at_gamma_ev": [1.606, 0.975, 1.69, 1.554], "hse06_shift_of_the_spectrum_ev": 0.491, "each_cells_refractive_index": [2.893, 2.99, 2.833, 2.791], "notes_on_the_results": {"why_null": "Values of youngs_modulus_gpa and reuss_lower_bound_on_youngs_modulus_gpa that aren't known to be sound are left out.", "remarks": ["HSE06's highest filled and lowest empty levels at Γ may be a defect's.", "HSE06's shift is how much further apart it puts the six levels on each side of the gap, on average, than r²SCAN does.", "Tauc's line is fitted to the cells' mean r²SCAN spectrum of independent electrons, raised by HSE06's shift, where α is 100,000 to 400,000 cm⁻¹.", "The cells that have a spectrum have a mean density of 4.662 g/cm³.", "The index depends on the place and the shape of its cut. With a linear ramp from 0.2 eV below the cut to 0.2 eV above it, in place of the cap, it would be 2.890."]}, "run_times": ["melt and quench on a learned NEP in LAMMPS, and an anneal on PET-MAD-S 1.6, of which only 4 hot melts are used here, 6 runs (100 atoms): 1,118 to 1,157 s each on 4 vCPUs (AMD EPYC).", "r²SCAN+rVV10 dynamics in the DFT code, for one of a quench's four stages, 15 runs (100 atoms): 151 to 247 s each on one H200.", "r²SCAN+rVV10 relaxation, 4 runs (100 atoms): 155 to 391 s each on 8 vCPUs (AMD EPYC, Intel Xeon).", "r²SCAN optical spectrum and HSE06 levels in the DFT code, 4 runs (100 atoms): 187 to 225 s each on 16 vCPUs (AMD EPYC, Intel Xeon).", "r²SCAN+rVV10 dynamics in the DFT code, for one of a quench's four stages (100 atoms): 180 s on one H100.", "r²SCAN+rVV10 elastic constants in the DFT code, with the ions' moves proposed by the learned potential PET-MAD-S 1.6, 4 runs (100 atoms): 262 to 551 s each on 16 vCPUs (AMD EPYC, Intel Xeon).", "r²SCAN response to a field in the DFT code, 4 runs (100 atoms): 523 to 1,257 s each on 16 vCPUs (Intel Xeon).", "r²SCAN+rVV10 force constants in the DFT code, along moves proposed by the learned potential PET-MAD-S 1.6, 4 runs (100 atoms): 119 to 632 s each on 16 vCPUs (Intel Xeon)."]}